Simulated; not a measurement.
{"material": "amorphous Si₀.₇Ti₀.₃O₂ on InP", "family": "amorphous insulators on silicon, germanium and other cubic channels", "design": {"channel": "InP", "host": "Si", "guest": "Ti", "share": 0.3, "nitrogen": 0}, "what": "one cell of amorphous Si₀.₇Ti₀.₃O₂", "formula": "Ti11O74Si26", "method": "Quenched from the melt with the learned potential PET-MAD, which also gave the vibrations, and relaxed with its cell in r²SCAN (our DFT code). The gap with vibrations is from one snapshot, so its difference from the gap at rest is noisy. A gap is at Γ. It passes over one filled level for every 20 anions, and up to as many empty ones that are spread over fewer than ten atoms. The optical permittivity is from r²SCAN in VASP.", "check_against_measurements": {"summary": "This method failed its check, against internal photoemission from one group on 12 channels and photoemission from seven groups on silicon. Between channels, a change in the insulator's conduction edge over the channel's valence edge was 0.68 eV off (root mean square), where 0.5 was allowed and predicting no change gives 0.70. A change of insulator was 0.69 eV off for electrons, against 0.64, and 0.87 for holes, against 0.92. Without silica, both were about twice as far off as predicting no change. Against internal photoemission, the conduction edges of insulators other than silica lay 0.5 eV too low on silicon, on average, and 0.5 eV too high on germanium. Barriers for holes were 0.7 eV too high on average, and Al₂O₃'s and HfO₂'s on silicon 0.9 to 2.3 eV too high. Nine of the alloy channels weren't compared, SiGe among them. The channel's gap, which the barrier for electrons subtracts, is unchecked, as are the density, the permittivity and the bonds.", "properties": {}}, "caveats": ["By our own rule, a cell is partly crystallised if its cations' strongest Bragg peak is over half a perfect crystal's. Glassy ones have 0.15 to 0.4 of it, and some lie between.", "The hybrid's gaps of these glasses can miss those of real films by about 2 eV either way. Silica's is 9.9 eV against a measured 8.9 (Afanas'ev and Stesmans, 2000)."], "quench_ps": 13.8, "partly_crystallised": false, "density_g_cm3": 2.383, "optical_permittivity_zz": 2.594, "gap_ev": {"r2scan": 4.166, "hse06": 5.468, "dielectric_dependent_pbe0": 7.676, "dielectric_dependent_pbe0_with_vibrations": 7.068}, "cations": {"Si": {"anions_around": 4.0, "median_bond_angstrom": 1.62}, "Ti": {"anions_around": 4.636, "median_bond_angstrom": 1.824}}, "largest_force_left_ev_angstrom": 0.035, "structure_from_learned_potential": {"lattice_angstrom": [[11.93, 0.0, 0.0], [0.0, 11.93, 0.0], [0.0, 0.0, 11.93]], "sites_fractional": [["Si", 0.5298, 0.777, 0.9726], ["O", 0.5711, 0.8073, 0.4347], ["O", 0.6919, 0.8246, 0.2473], ["Ti", 0.0718, 0.4677, 0.0602], ["Ti", 0.4387, 0.1442, 0.2705], ["Ti", 0.9019, 0.639, 0.4591], ["Ti", 0.667, 0.6536, 0.5354], ["O", 0.545, 0.4256, 0.3107], ["O", 0.8943, 0.1928, 0.1779], ["O", 0.3392, 0.2005, 0.7788], ["O", 0.378, 0.8512, 0.3405], ["O", 0.2572, 0.5736, 0.8562], ["Si", 0.9986, 0.1324, 0.7555], ["O", 0.5114, 0.3585, 0.6172], ["Si", 0.4322, 0.1182, 0.826], ["O", 0.0226, 0.8211, 0.7338], ["O", 0.3867, 0.5822, 0.6879], ["O", 0.0194, 0.0954, 0.6247], ["O", 0.6289, 0.0968, 0.0057], ["O", 0.7793, 0.6456, 0.8431], ["Ti", 0.4315, 0.3562, 0.0585], ["O", 0.5067, 0.9045, 0.0074], ["O", 0.9735, 0.5116, 0.4187], ["O", 0.9709, 0.603, 0.7401], ["O", 0.2724, 0.7534, 0.1488], ["O", 0.4723, 0.4921, 0.1137], ["Si", 0.284, 0.6502, 0.7417], ["O", 0.9967, 0.7374, 0.1219], ["Si", 0.5107, 0.0344, 0.0362], ["O", 0.3244, 0.3831, 0.951], ["Ti", 0.0299, 0.4276, 0.3093], ["O", 0.0293, 0.169, 0.9998], ["O", 0.1788, 0.4553, 0.3244], ["O", 0.747, 0.2564, 0.8971], ["Si", 0.6353, 0.3048, 0.5942], ["Si", 0.4955, 0.5304, 0.2422], ["O", 0.7262, 0.9606, 0.4302], ["Si", 0.8111, 0.3166, 0.7941], ["Si", 0.0413, 0.6995, 0.6752], ["O", 0.2116, 0.6723, 0.3753], ["O", 0.7924, 0.6467, 0.1627], ["O", 0.1956, 0.5475, 0.0811], ["O", 0.1057, 0.421, 0.9205], ["Si", 0.17, 0.0606, 0.3079], ["O", 0.4216, 0.0001, 0.7612], ["O", 0.8008, 0.8561, 0.7739], ["Si", 0.6724, 0.7066, 0.1804], ["Si", 0.9293, 0.8861, 0.8102], ["O", 0.966, 0.6007, 0.9575], ["O", 0.786, 0.1584, 0.3772], ["O", 0.3007, 0.1026, 0.311], ["Si", 0.1413, 0.0903, 0.5658], ["Si", 0.6385, 0.3376, 0.3476], ["O", 0.9354, 0.7054, 0.3231], ["Si", 0.6941, 0.8411, 0.382], ["O", 0.1639, 0.9252, 0.2872], ["O", 0.1692, 0.6561, 0.6693], ["Si", 0.2218, 0.2415, 0.728], ["O", 0.5409, 0.5702, 0.5107], ["O", 0.4127, 0.7084, 0.9701], ["O", 0.6625, 0.7226, 0.667], ["O", 0.4118, 0.8832, 0.556], ["Ti", 0.3326, 0.911, 0.6788], ["Si", 0.8482, 0.2445, 0.2931], ["O", 0.6007, 0.7802, 0.8575], ["O", 0.994, 0.712, 0.5505], ["O", 0.6768, 0.3592, 0.4754], ["O", 0.5567, 0.3068, 0.9924], ["O", 0.4858, 0.0467, 0.168], ["Si", 0.2675, 0.547, 0.3715], ["Si", 0.8904, 0.5678, 0.8419], ["O", 0.5559, 0.1748, 0.814], ["O", 0.1023, 0.1303, 0.2158], ["O", 0.9097, 0.2339, 0.7558], ["O", 0.3157, 0.4926, 0.4866], ["O", 0.588, 0.6292, 0.253], ["Si", 0.0231, 0.1988, 0.1253], ["O", 0.2271, 0.3773, 0.7463], ["Si", 0.6257, 0.2093, 0.9274], ["Si", 0.7129, 0.7522, 0.7885], ["O", 0.6166, 0.7239, 0.061], ["Si", 0.2307, 0.4367, 0.8689], ["O", 0.7481, 0.3376, 0.2674], ["Si", 0.9223, 0.6566, 0.2008], ["O", 0.6362, 0.1686, 0.569], ["O", 0.1229, 0.0808, 0.4336], ["O", 0.9755, 0.5292, 0.1878], ["O", 0.2102, 0.206, 0.5971], ["Ti", 0.6579, 0.0994, 0.4351], ["O", 0.8595, 0.437, 0.8387], ["O", 0.7234, 0.3373, 0.6923], ["Ti", 0.2467, 0.798, 0.2914], ["O", 0.1201, 0.1813, 0.7944], ["O", 0.9513, 0.0185, 0.8141], ["O", 0.3153, 0.7808, 0.7599], ["O", 0.5729, 0.2145, 0.343], ["O", 0.1451, 0.7423, 0.9562], ["O", 0.0632, 0.3394, 0.1476], ["O", 0.7641, 0.7403, 0.4398], ["Si", 0.4655, 0.8957, 0.4328], ["O", 0.3762, 0.5666, 0.2913], ["O", 0.9568, 0.3017, 0.3519], ["Si", 0.0146, 0.7317, 0.9891], ["O", 0.786, 0.5671, 0.5444], ["O", 0.4074, 0.2629, 0.1776], ["O", 0.5101, 0.0216, 0.402], ["Ti", 0.4362, 0.4898, 0.578], ["O", 0.2131, 0.9863, 0.622], ["O", 0.9413, 0.8287, 0.9332], ["Ti", 0.2685, 0.6762, 0.0216], ["O", 0.415, 0.0973, 0.9606]]}, "structure_after_r2scan": {"lattice_angstrom": [[11.759, -0.09, -0.134], [-0.09, 11.762, 0.185], [-0.134, 0.185, 12.3]], "sites_fractional": [["Si", 0.5336, 0.7767, 0.9707], ["O", 0.5701, 0.8008, 0.432], ["O", 0.6896, 0.8291, 0.2482], ["Ti", 0.0696, 0.4704, 0.0613], ["Ti", 0.4419, 0.1352, 0.2634], ["Ti", 0.9109, 0.6412, 0.4552], ["Ti", 0.6755, 0.6486, 0.5374], ["O", 0.5383, 0.4256, 0.3152], ["O", 0.885, 0.1991, 0.1808], ["O", 0.3404, 0.2036, 0.7803], ["O", 0.3713, 0.847, 0.3464], ["O", 0.2592, 0.5734, 0.8561], ["Si", 0.9956, 0.1312, 0.7474], ["O", 0.5062, 0.3498, 0.6119], ["Si", 0.4319, 0.1176, 0.829], ["O", 0.0178, 0.8265, 0.7315], ["O", 0.3828, 0.5753, 0.6857], ["O", 0.0185, 0.0941, 0.6225], ["O", 0.6274, 0.1052, 0.0159], ["O", 0.7741, 0.6397, 0.8452], ["Ti", 0.4395, 0.356, 0.0534], ["O", 0.5155, 0.9075, 0.9962], ["O", 0.9834, 0.5152, 0.416], ["O", 0.9679, 0.6087, 0.7453], ["O", 0.2676, 0.7661, 0.1478], ["O", 0.4741, 0.4903, 0.1158], ["Si", 0.2863, 0.6475, 0.7425], ["O", 0.9982, 0.7431, 0.1165], ["Si", 0.5093, 0.0339, 0.0371], ["O", 0.324, 0.3798, 0.9537], ["Ti", 0.0326, 0.4303, 0.3083], ["O", 0.0289, 0.1682, 0.0138], ["O", 0.1856, 0.4456, 0.3207], ["O", 0.7541, 0.2503, 0.8925], ["Si", 0.6323, 0.2989, 0.5918], ["Si", 0.494, 0.5301, 0.2397], ["O", 0.7279, 0.9559, 0.4317], ["Si", 0.8112, 0.3142, 0.7888], ["Si", 0.0389, 0.7047, 0.6772], ["O", 0.2045, 0.6672, 0.3658], ["O", 0.7959, 0.6522, 0.1699], ["O", 0.1984, 0.5496, 0.0834], ["O", 0.1043, 0.4225, 0.9285], ["Si", 0.1672, 0.0636, 0.316], ["O", 0.424, 0.001, 0.7631], ["O", 0.7927, 0.8539, 0.771], ["Si", 0.6746, 0.712, 0.1802], ["Si", 0.9232, 0.8854, 0.8061], ["O", 0.9633, 0.5989, 0.9595], ["O", 0.7849, 0.159, 0.3784], ["O", 0.3013, 0.1037, 0.3081], ["Si", 0.1436, 0.0935, 0.5695], ["Si", 0.6347, 0.3375, 0.3509], ["O", 0.946, 0.7138, 0.3212], ["Si", 0.6933, 0.8381, 0.3794], ["O", 0.1558, 0.9269, 0.2965], ["O", 0.1678, 0.6609, 0.6739], ["Si", 0.2195, 0.2427, 0.7323], ["O", 0.5462, 0.5651, 0.5142], ["O", 0.4136, 0.7081, 0.9785], ["O", 0.6628, 0.7135, 0.666], ["O", 0.4185, 0.8868, 0.5551], ["Ti", 0.3408, 0.9112, 0.6764], ["Si", 0.8446, 0.2478, 0.2935], ["O", 0.594, 0.7697, 0.8544], ["O", 0.9946, 0.7159, 0.553], ["O", 0.6741, 0.3561, 0.4757], ["O", 0.5647, 0.3175, 0.9825], ["O", 0.4797, 0.0331, 0.1646], ["Si", 0.2694, 0.5454, 0.3648], ["Si", 0.8891, 0.5669, 0.8437], ["O", 0.5583, 0.1737, 0.8199], ["O", 0.0924, 0.1357, 0.2304], ["O", 0.9099, 0.2366, 0.745], ["O", 0.3192, 0.4963, 0.4804], ["O", 0.5884, 0.6304, 0.248], ["Si", 0.0167, 0.2003, 0.1325], ["O", 0.2189, 0.3786, 0.7548], ["Si", 0.6295, 0.2124, 0.9287], ["Si", 0.7062, 0.7456, 0.7866], ["O", 0.6257, 0.7304, 0.0597], ["Si", 0.2282, 0.4362, 0.8735], ["O", 0.7442, 0.344, 0.2728], ["Si", 0.9289, 0.6644, 0.2035], ["O", 0.6353, 0.1616, 0.568], ["O", 0.1321, 0.0852, 0.4404], ["O", 0.9817, 0.5362, 0.1913], ["O", 0.2082, 0.2129, 0.6041], ["Ti", 0.6586, 0.0955, 0.4375], ["O", 0.8605, 0.4344, 0.8348], ["O", 0.7184, 0.335, 0.6904], ["Ti", 0.2392, 0.7995, 0.2882], ["O", 0.1186, 0.1741, 0.794], ["O", 0.9425, 0.0199, 0.8086], ["O", 0.3263, 0.7785, 0.7579], ["O", 0.5714, 0.2107, 0.3431], ["O", 0.1441, 0.7431, 0.9546], ["O", 0.0571, 0.3437, 0.1502], ["O", 0.7665, 0.7345, 0.4334], ["Si", 0.4648, 0.8909, 0.4329], ["O", 0.3749, 0.5713, 0.2842], ["O", 0.9566, 0.3031, 0.3512], ["Si", 0.0126, 0.7328, 0.9878], ["O", 0.7975, 0.5645, 0.5438], ["O", 0.4204, 0.2551, 0.1669], ["O", 0.5118, 0.0168, 0.3944], ["Ti", 0.435, 0.4875, 0.5784], ["O", 0.217, 0.9878, 0.6253], ["O", 0.9371, 0.8269, 0.9268], ["Ti", 0.2678, 0.6833, 0.0288], ["O", 0.412, 0.096, 0.9595]]}, "run_times": ["r²SCAN and HSE06 on the channel's crystal in our DFT code (8 atoms): 28 s on 16 vCPUs (AMD EPYC).", "melt, quench and vibrations of the glass with PET-MAD, 6 runs (111 atoms): 951 to 2,157 s each on 4 vCPUs (AMD EPYC, Intel Xeon).", "r²SCAN relaxation of the glass in our DFT code, 6 runs (111 atoms): 108 to 285 s each on 16 vCPUs (AMD EPYC).", "levels of the glass in our DFT code, once with HSE06 and twice with dielectric-dependent PBE0, 6 runs (111 atoms): 272 to 908 s each on 16 vCPUs (AMD EPYC, Intel Xeon).", "melt and quench of the insulator on the channel with PET-MAD, 10 runs (250 atoms): 1,313 to 2,666 s each on 16 vCPUs (AMD EPYC).", "r²SCAN relaxation of the stack in our DFT code, 10 runs (250 atoms): 185 to 471 s each on 16 vCPUs (AMD EPYC, Intel Xeon)."]}